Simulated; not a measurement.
{"formula": "Fe3Cu", "space_group": "Cmmm", "property": "Bader charges", "method": {"name": "r²SCAN, with Bader's analysis of the density", "program": "our DFT code", "known_error": "In our tests on over 100 crystals, our DFT code's and VASP's mean charges of an element differed by 0.01 e in the median, and by about 0.3 e at most, in perchlorates, where our DFT code's match a calculation with all the electrons."}, "notes": ["Sites are numbered by element in the order of the structure's list, and are given only where an element's atoms differ by 0.05 e or more.", "A Bader charge is not an oxidation state: in a salt it's usually smaller, and in an alloy it also counts how the atoms share the space.", "Our own script averages the atoms' charges, and gives any maximum of the density on a bond between two like atoms of a non-metal or metalloid to those atoms.", "Electrons between the atoms, as in an electride, count as an atom's unless the density has a maximum there.", "The remaining notes are on the crystal's structure and ground state.", "r²SCAN puts the magnetic metals Cr, Fe and Co too low in energy beside many of their compounds, so one that has been made can seem unstable, most of all where that element is among its competing phases.", "r²SCAN can give a metal moments that are too large, or that the real one lacks, and can choose the wrong order."], "caution": "The crystal's structure or ground state is in some doubt; see the notes after the results.", "values": {"mean_charges_e": {"Fe": 0.07, "Cu": -0.21}, "charges_of_unlike_sites_e": {"Fe1": 0.02, "Fe2": 0.1}, "mean_basin_volumes_Å3": {"Fe": 11.6, "Cu": 12.1}}, "structure": {"cell": {"a": 2.896, "b": 3.981, "c": 8.133}, "sites": [["Fe", "2a", 0, 0, 0], ["Fe", "4l", 0, 0.5, 0.2478], ["Cu", "2d", 0, 0, 0.5]], "relaxed_in": "r²SCAN", "starting_structure": "a calculated one from the Alexandria database"}, "ground_state": {"method": "r²SCAN", "program": "our DFT code", "energy_above_hull_meV_per_atom": 50, "magnetic_order": "ferromagnetic"}, "notes_on_the_results": {"notes": ["The remaining notes are on the crystal's structure and ground state.", "Learned potentials relaxed some other structures of this formula and put them higher, and DFT didn't calculate them, so one may still be lower."]}, "run_times": {"this_property": ["Our DFT code, r²SCAN single point with Bader charges (4 atoms, 4,232 k-points, spin-polarised): 83 s on 16 vCPUs (Intel Xeon)."]}}